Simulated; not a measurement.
{"formula": "Sr2Ti6O11N2", "space_group": "Cm", "property": "relaxed structure and formation energy", "method": {"name": "r²SCAN", "program": "dft", "known_error": "On oxides and halides in our tests, it missed measured formation enthalpies by 0.07 eV per atom and volumes by 1% on average. Its competing phases and elements may have used any of our builds. Put on one zero, their energies agreed within 0.13 meV per atom in nine of ten, but about one magnetic run in fifty ended in another state."}, "notes": ["A learned potential took the relaxation's first steps, and DFT finished it. No distortion of lower symmetry was looked for, except any that an order of spins or orbitals brings, so the crystal may be unstable against one.", "The hull is built from a list of measured and predicted phases of these elements, in the same method. Most of those were relaxed by a learned potential and then loosely by DFT, which in a few left the potential's cell as it was.", "In our tests the cohesive energies of 22 transition metals missed by 0.4 eV per atom on average, and a compound carries its elements' errors in proportion.", "A label such as Sr1 counts that element's sites, in the structure's order.", "The gap in r²SCAN is typically 20 to 30% too narrow, by our tests."], "values": {"formation_energy_eV_per_atom": -3.076, "energy_above_hull_meV_per_atom": 41, "cohesive_energy_eV_per_atom": 6.53, "band_gap_eV": 2.62, "gap_is_direct": false, "least_direct_gap_eV": 2.65, "density_g_per_cm3": 4.22, "volume_Å3_per_atom": 12.5, "magnetic_order": "none", "dimensions_of_bonding": 3, "is_polar": true, "nearest_neighbours_Å": {"Ti–O": 1.77, "Ti–N": 1.81, "Sr–O": 2.61}, "neighbours": {"Sr1": "7 O (6 at 2.65 to 2.72 and 1 at 3.08 Å) and 2 N at 3.09 Å [1 more N at 3.31 Å]", "Sr2": "7 O at 2.61 to 3.12 Å and 3 N (2 at 2.90 and 1 at 3.17 Å) [1 more O at 3.23 Å]", "Ti1 and Ti3": "5 O at 1.85 to 2.28 Å and 1 N at 1.81 to 1.85 Å", "Ti2 and Ti5": "6 O at 1.77 to 2.28 Å [TiO₆ octahedron, uneven bonds, angles 77 to 108°]", "Ti4": "3 N (1 at 1.85 and 2 at 1.96 Å) and 3 O (1 at 2.00, 1 at 2.11 and 1 at 2.33 Å) [TiN₃O₃ octahedron, uneven bonds, angles 76 to 103°]", "Ti6": "6 O at 1.77 to 2.16 Å [TiO₆ octahedron, uneven bonds, angles 80 to 104°]", "O1 and O10": "4 Ti at 1.98 to 2.22 Å", "O2": "4 Ti (2 at 1.94, 1 at 2.26 and 1 at 2.28 Å, the nearest two 158° apart)", "O3": "2 Ti at 1.85 and 1.90 Å (157° apart) and 2 Sr at 2.72 Å", "O4, O5 and O6": "2 Ti (1 at 1.77 to 1.82 and 1 at 2.11 to 2.28 Å) (102 to 109° apart) and 2 Sr at 2.61 to 2.66 Å", "O7": "2 Ti at 1.82 and 2.00 Å (107° apart) and 2 Sr at 2.84 Å", "O8": "2 Ti at 1.77 and 2.00 Å (162° apart) and 2 Sr at 2.70 Å", "O9": "4 Ti (2 at 1.93, 1 at 2.19 and 1 at 2.33 Å, the nearest two 160° apart) and 1 Sr at 3.08 Å", "O11": "3 Ti (2 at 1.96 and 1 at 1.99 Å) and 1 Sr at 3.12 Å", "N1": "3 Ti (1 at 1.85 and 2 at 1.96 Å) and 1 Sr at 3.17 Å", "N2": "2 Ti at 1.81 and 1.85 Å (177° apart) and 4 Sr (2 at 2.90 and 2 at 3.09 Å)"}, "shortest_distances_of_other_pairs_Å": {"Ti–Ti": 2.98, "Sr–Ti": 3.45, "Sr–Sr": 3.8}, "lowest_mixture_of_other_formulas": [{"formula": "SrTiO3", "space_group": "I4/mcm", "share_of_atoms": 0.476, "formation_energy_eV_per_atom": -3.454, "structure_is_from": "the Materials Project"}, {"formula": "TiO2", "space_group": "I4_1/amd", "share_of_atoms": 0.357, "formation_energy_eV_per_atom": -3.326, "structure_is_from": "the Materials Project"}, {"formula": "Ti8N9", "space_group": "P-1", "share_of_atoms": 0.152, "formation_energy_eV_per_atom": -1.872, "structure_is_from": "our own calculations"}, {"formula": "N2", "space_group": "Pa-3", "share_of_atoms": 0.015, "formation_energy_eV_per_atom": -0.016, "structure_is_from": "the Materials Project"}], "energy_above_that_mixture_meV_per_atom": 41}, "structure": {"cell": {"a": 15.09, "b": 3.804, "c": 9.232, "beta": 97.84}, "sites": [["Sr", "2a", 0, 0, 0], ["Sr", "2a", 0.0973, 0, 0.5472], ["Ti", "2a", 0.306, 0, 0.9872], ["Ti", "2a", 0.3886, 0, 0.3228], ["Ti", "2a", 0.4341, 0, 0.6767], ["Ti", "2a", 0.6653, 0, 0.8557], ["Ti", "2a", 0.7186, 0, 0.2009], ["Ti", "2a", 0.7861, 0, 0.5291], ["O", "2a", 0.254, 0, 0.1914], ["O", "2a", 0.3078, 0, 0.5144], ["O", "2a", 0.3906, 0, 0.8605], ["O", "2a", 0.4324, 0, 0.154], ["O", "2a", 0.4827, 0, 0.468], ["O", "2a", 0.6211, 0, 0.0627], ["O", "2a", 0.6782, 0, 0.3776], ["O", "2a", 0.7126, 0, 0.6633], ["O", "2a", 0.7978, 0, 0.0189], ["O", "2a", 0.8502, 0, 0.3335], ["O", "2a", 0.9074, 0, 0.645], ["N", "2a", 0.1949, 0, 0.8733], ["N", "2a", 0.5496, 0, 0.7603]], "relaxed_in": "r²SCAN", "before_relaxation": {"source": "a calculated one from the Materials Project", "space_group": "Cm", "cell": {"a": 15.229, "b": 3.834, "c": 9.311, "beta": 97.75}, "sites": [["Sr", "2a", 0, 0, 0], ["Sr", "2a", 0.0967, 0, 0.5496], ["Ti", "2a", 0.305, 0, 0.9925], ["Ti", "2a", 0.3877, 0, 0.3266], ["Ti", "2a", 0.4337, 0, 0.6805], ["Ti", "2a", 0.6652, 0, 0.8608], ["Ti", "2a", 0.7175, 0, 0.2064], ["Ti", "2a", 0.7856, 0, 0.5344], ["O", "2a", 0.2528, 0, 0.1975], ["O", "2a", 0.3066, 0, 0.5209], ["O", "2a", 0.3881, 0, 0.8634], ["O", "2a", 0.4325, 0, 0.1587], ["O", "2a", 0.4822, 0, 0.4729], ["O", "2a", 0.62, 0, 0.0687], ["O", "2a", 0.6772, 0, 0.3837], ["O", "2a", 0.7111, 0, 0.6686], ["O", "2a", 0.7967, 0, 0.0244], ["O", "2a", 0.8495, 0, 0.3389], ["O", "2a", 0.9079, 0, 0.6488], ["N", "2a", 0.1937, 0, 0.879], ["N", "2a", 0.5486, 0, 0.7683]]}}, "notes_on_the_results": {"notes": ["Through its 7 O and 2 N, Sr1 shares faces with 2 Sr and 2 Ti, edges with 1 Sr and 4 Ti, and corners with 2 Sr and 6 Ti. Through its 7 O and 3 N, Sr2 shares faces with 2 Sr and 4 Ti, edges with 1 Sr and 2 Ti, and corners with 2 Sr and 6 Ti. Through its 3 to 6 O and 0 to 3 N, each Ti shares faces with 0 to 2 Sr, edges with 0 to 2 Sr and 3 to 6 Ti, and corners with 0 to 5 Sr and 2 to 4 Ti (Ti–O/N–Ti 145 to 177°).", "The formation energy is relative to fcc Sr (ferromagnetic in r²SCAN, unlike the real metal; the moments lower that metal by about 8 meV per Sr atom), ω-Ti (lower in r²SCAN than its usual form), O₂ molecules and N₂ molecules.", "The TiO₂ in the mixture lies 14 meV per atom below its usual form, which is in space group P4_2/mnm (COD 9001681).", "Another structure of this formula, one from the Materials Project in space group Cm too, lies 3 meV per atom below the crystal, which counts as a tie, and has nearly the same volume.", "No moments survive from a start with parallel spins.", "The band gap is indirect, from Γ to the zone-boundary point k = (1, 0, −0.5). The least direct gap lies at the zone-boundary point k = (1, 0, −0.5). Here k is in the reciprocal axes of the conventional cell."]}, "run_times": {"relaxation_and_ground_state": ["The learned potential PET-MAD, first guess at the structure, which DFT may not use (21 atoms): 17 s on 4 vCPUs (AMD EPYC).", "r²SCAN single point (21 atoms, 40 k-points, spin-polarised): 23 s on 4 vCPUs (AMD EPYC).", "r²SCAN single point (21 atoms, 150 k-points): 18 s on 16 vCPUs (AMD EPYC).", "r²SCAN relaxation (21 atoms, 40 k-points, 7 steps): 16 s on 16 vCPUs (AMD EPYC).", "r²SCAN single point with band energies (21 atoms, 40 k-points, bands at 88 k-points): 17 s on 16 vCPUs (AMD EPYC).", "r²SCAN single point with band energies (21 atoms, 40 k-points, bands at 23 k-points): 26 s on 4 vCPUs (AMD EPYC).", "Together these used 18 vCPU-minutes."]}}